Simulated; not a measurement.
{"formula": "Zr4NiP", "space_group": "P4/mcc", "property": "Bader charges", "method": {"name": "r²SCAN, with Bader's analysis of the density", "program": "our DFT code", "known_error": "In our tests on over 100 crystals, our DFT code's and VASP's mean charges of an element differed by 0.01 e in the median, and by about 0.3 e at most, in perchlorates, where our DFT code's match a calculation with all the electrons."}, "notes": ["A Bader charge is not an oxidation state: in a salt it's usually smaller, and in an alloy it also counts how the atoms share the space.", "Our own script averages the atoms' charges, and gives any maximum of the density on a bond between two like atoms of a non-metal or metalloid to those atoms.", "Electrons between the atoms, as in an electride, count as an atom's unless the density has a maximum there."], "structure": {"cell": {"a": 6.45, "c": 5.35}, "sites": [["Zr", "8m", 0.1589, 0.3384, 0], ["Ni", "2a", 0, 0, 0.25], ["P", "2c", 0.5, 0.5, 0.25]], "relaxed_in": "r²SCAN", "starting_structure": "a calculated one from the Materials Project"}, "values": {"mean_charges_e": {"Zr": 0.8, "Ni": -1.59, "P": -1.6}, "mean_basin_volumes_Å3": {"Zr": 18.1, "Ni": 18.9, "P": 20.2}}, "ground_state": {"method": "r²SCAN", "program": "our DFT code", "energy_above_hull_meV_per_atom": 84, "magnetic_order": "none"}, "run_times": {"this_property": ["Our DFT code, r²SCAN single point with Bader charges (12 atoms, 384 k-points): 44 s on 4 vCPUs (AMD EPYC)."]}}